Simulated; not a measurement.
{"formula": "LaTaN3", "space_group": "Cm", "property": "Raman spectrum", "method": {"name": "harmonic modes at Γ, from force constants, Born charges and Raman tensors by perturbation theory in r²SCAN, with Placzek's formula for a powder's areas at 532 nm and 300 K, off resonance", "program": "The DFT code, with our own scripts for the modes, their symmetries and their areas", "known_error": "In our tests on 40 insulators, half of 110 measured Raman lines were met within 1.4%, and nine in ten within 7%; the line of largest area was the one that is measured strongest in 8 of 10 crystals (whose spectra we took from memory), and no efficiency was set against a measured one."}, "notes": ["Strongest means of largest area. Widths aren't calculated, and a narrow line may stand taller.", "Only a few kinds of bond are examined in naming a mode's motion, so it may also stretch others.", "Stability away from Γ wasn't calculated.", "The values leave out spin–orbit coupling.", "The remaining notes are on the crystal's structure and ground state.", "The gap in r²SCAN is typically 20 to 30% too narrow, by our tests."], "caution": "Some of these results are doubtful; see the notes after them.", "values": {"lines_allowed_by_symmetry": 27, "strongest_line_cm-1": 180, "strongest_line_percent_of_area": 14, "strongest_line_efficiency_1e-9_per_cm_per_sr": 2100, "total_efficiency_1e-9_per_cm_per_sr": 15000, "lines": [{"frequency_cm-1": 91, "symmetry": "A′", "area_percent_of_strongest": 17, "kinetic_energy_and_motion": "La 54%, Ta 42%"}, {"frequency_cm-1": 112, "symmetry": "A″", "area_percent_of_strongest": 6, "kinetic_energy_and_motion": "La 86%"}, {"frequency_cm-1": 115, "symmetry": "A′", "area_percent_of_strongest": 26, "kinetic_energy_and_motion": "La 63%, Ta 31%"}, {"frequency_cm-1": 122, "symmetry": "A′", "area_percent_of_strongest": 16, "kinetic_energy_and_motion": "La 57%, Ta 40%"}, {"frequency_cm-1": 130, "symmetry": "A″", "area_percent_of_strongest": 70, "kinetic_energy_and_motion": "Ta 78%, La 21%"}, {"frequency_cm-1": 141, "symmetry": "A″", "area_percent_of_strongest": 7, "kinetic_energy_and_motion": "Ta 55%, La 43%"}, {"frequency_cm-1": 164, "symmetry": "A′", "area_percent_of_strongest": 9, "kinetic_energy_and_motion": "La 55%, Ta 34%"}, {"frequency_cm-1": 180, "symmetry": "A′", "area_percent_of_strongest": 100, "kinetic_energy_and_motion": "Ta 49%, La 40%"}, {"frequency_cm-1": 195, "symmetry": "A′", "area_percent_of_strongest": 29, "kinetic_energy_and_motion": "Ta 53%, La 37%"}, {"frequency_cm-1": 293, "symmetry": "A′", "area_percent_of_strongest": 61, "kinetic_energy_and_motion": "N 82%"}, {"frequency_cm-1": 296, "symmetry": "A″", "area_percent_of_strongest": 30, "kinetic_energy_and_motion": "N 90%"}, {"frequency_cm-1": 339, "symmetry": "A′", "area_percent_of_strongest": 7, "kinetic_energy_and_motion": "N 90%"}, {"frequency_cm-1": 349, "symmetry": "A′", "area_percent_of_strongest": 7, "kinetic_energy_and_motion": "N 89%"}, {"frequency_cm-1": 371, "symmetry": "A′", "area_percent_of_strongest": 26, "kinetic_energy_and_motion": "N 97%"}, {"frequency_cm-1": 371, "symmetry": "A″", "area_percent_of_strongest": 9, "kinetic_energy_and_motion": "N 95%; shifts N₂ groups"}, {"frequency_cm-1": 409, "symmetry": "A′", "area_percent_of_strongest": 10, "kinetic_energy_and_motion": "N 89%"}, {"frequency_cm-1": 411, "symmetry": "A″", "area_percent_of_strongest": 29, "kinetic_energy_and_motion": "N 98%"}, {"frequency_cm-1": 470, "symmetry": "A″", "area_percent_of_strongest": 4, "kinetic_energy_and_motion": "N 99%; turns N₂ groups"}, {"frequency_cm-1": 501, "symmetry": "A″", "area_percent_of_strongest": 3, "kinetic_energy_and_motion": "N 99%; stretches Ta–N"}, {"frequency_cm-1": 504, "symmetry": "A′", "area_percent_of_strongest": 6, "kinetic_energy_and_motion": "N 95%"}, {"frequency_cm-1": 531, "symmetry": "A′", "area_percent_of_strongest": 9, "kinetic_energy_and_motion": "N 99%"}, {"frequency_cm-1": 563, "symmetry": "A′", "area_percent_of_strongest": 46, "kinetic_energy_and_motion": "N 98%; stretches Ta–N"}, {"frequency_cm-1": 603, "symmetry": "A′", "area_percent_of_strongest": 16, "kinetic_energy_and_motion": "N 99%; turns N₂ groups"}, {"frequency_cm-1": 623, "symmetry": "A″", "area_percent_of_strongest": 32, "kinetic_energy_and_motion": "N 100%; stretches Ta–N"}, {"frequency_cm-1": 669, "symmetry": "A′", "area_percent_of_strongest": 19, "kinetic_energy_and_motion": "N 99%; stretches Ta–N"}, {"frequency_cm-1": 802, "symmetry": "A′", "area_percent_of_strongest": 42, "kinetic_energy_and_motion": "N 96%; stretches Ta–N"}, {"frequency_cm-1": 858, "symmetry": "A′", "area_percent_of_strongest": 87, "kinetic_energy_and_motion": "N 99%; stretches N–N"}], "optical_modes_by_where_symmetry_allows_them": {"Raman and infrared": "18A′ + 9A″"}, "mean_electronic_permittivity": 8.93}, "structure": {"cell": {"a": 12.033, "b": 4.097, "c": 6.015, "beta": 113.26}, "sites": [["La", "2a", 0, 0, 0], ["La", "2a", 0.216, 0, 0.6355], ["Ta", "2a", 0.4575, 0, 0.4362], ["Ta", "2a", 0.749, 0, 0.1481], ["N", "2a", 0.2565, 0, 0.2246], ["N", "2a", 0.4321, 0, 0.7579], ["N", "2a", 0.5611, 0, 0.8002], ["N", "2a", 0.5904, 0, 0.3187], ["N", "2a", 0.7835, 0, 0.8726], ["N", "2a", 0.9282, 0, 0.3757]], "relaxed_in": "r²SCAN", "starting_structure": "a calculated one from the Alexandria database"}, "ground_state": {"method": "r²SCAN", "program": "dft", "energy_above_hull_meV_per_atom": 62, "magnetic_order": "none"}, "notes_on_the_results": {"notes": ["The line at 858 cm⁻¹ is 87% as strong as the strongest, so a small error could make them change places.", "In the vibration at 180 cm⁻¹, with the largest move of an atom taken as 0.1 Å, the first-order changes of length include +0.02 Å for N–N (1.47 Å long), −0.05 to +0.02 Å for Ta–N (1.86 to 2.09 Å long, and changing most at 1.99) and −0.09 to +0.15 Å for La–N (2.41 to 2.84 Å long, and changing most at 2.72).", "For the three strongest lines, the sites with at least 15% of the kinetic energy are: Ta1 (29%), La1 (28%) and Ta2 (20%) in the A′ line at 180 cm⁻¹; N2 (53%) and N3 (44%) in the A′ line at 858 cm⁻¹; Ta1 (62%), La1 (20%) and Ta2 (16%) in the A″ line at 130 cm⁻¹. An element's sites are numbered in the structure's order.", "With a least direct gap of only 1.83 eV in r²SCAN, the Raman strengths are rough, and in our test a gap of 1.2 eV gave ZnO the wrong strongest line. They grow fast as a gap narrows, so any error in the gap shows in them, and a laser of 2.33 eV that is near the real gap, or above it, gives other strengths, by resonance.", "Polar modes are given at their transverse frequencies, with only the Raman area that is scattered within about 15 cm⁻¹ of those. Their longitudinal and oblique waves scatter at other frequencies, up to 869 cm⁻¹, and are left out of the lines, the total and the shares."]}, "run_times": {"this_property": ["r²SCAN DFPT Γ-point phonons, permittivity and Born charges with their ground state (10 atoms, 120 k-points, further k-points of its own for the field's response): 76 s on 16 vCPUs (Intel Xeon).", "r²SCAN DFPT Raman tensors and χ⁽²⁾ with their ground state (10 atoms, 144 k-points, further k-points of its own for the field's response): 93 s on 16 vCPUs (Intel Xeon).", "Together these used 45 vCPU-minutes."]}}